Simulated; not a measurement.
{"formula": "AmVO4", "space_group": "Fddd", "property": "band gap", "method": {"name": "HSE06, without phonons or spin–orbit coupling", "program": "our DFT code", "known_error": "We have no test on such magnets, and in our tests on four magnetic dioxides of actinides HSE06 missed the measured gap by 0.3 eV on average."}, "notes": ["With americium this gap may depend on the code: in our one test, of its diiodide, VASP's was 0.4 eV narrower than our DFT code's.", "Spin–orbit coupling, which is left out, splits a partly filled f shell, and may change this gap markedly.", "Coordinates of k are in the reciprocal axes of the conventional cell.", "The remaining notes are on the crystal's structure and ground state.", "Nearly all the compounds of Am from which the hull is built are copies of like elements' compounds, so a missing competing phase is likelier than usual.", "A partly filled 5f shell has several states in r²SCAN, and a calculation can end in one that is up to 0.1 eV per atom above the lowest, with another gap and another ranking of the magnetic orders. In our tests against measurement, r²SCAN bound trivalent americium too weakly, by about 0.8 eV for each Am atom, and tetravalent by 0.4. So it can make americium divalent where it really isn't.", "The ground state's moments on americium are the spins alone, without the orbital moments that spin–orbit coupling brings. In trivalent americium, the usual kind, the orbital moment cancels the spin, so americium may really have no moment.", "r²SCAN puts the filled 5f levels of americium too high and the empty ones too low, so the real gap may be much wider than r²SCAN's, as it was by 1.5 to 2 eV in our tests of three dioxides.", "r²SCAN can choose the wrong magnetic order, or give one to a crystal that really has none."], "values": {"band_gap_eV": 3.08, "gap_type": "indirect, but nearly direct", "valence_top_at": "zone-boundary point k = (0, 0, 1)", "conduction_bottom_at": "Γ", "least_direct_gap_eV": 3.11, "least_direct_gap_at": "Γ", "band_gap_with_spin_orbit_eV": null}, "structure": {"origin_choice": 2, "cell": {"a": 6.418, "b": 10.212, "c": 10.437}, "sites": [["Am", "8a", 0.125, 0.125, 0.125], ["V", "8b", 0.125, 0.125, 0.625], ["O", "32h", 0.0446, 0.2825, 0.9637]], "relaxed_in": "r²SCAN", "starting_structure": "a guess, made by putting other elements into another crystal's structure, with its cell estimated from like compounds, by learned potentials and a fit to DFT's volumes"}, "ground_state": {"method": "r²SCAN", "program": "our DFT code", "energy_above_hull_meV_per_atom": 0, "band_gap_eV": 0.63, "band_gap_with_spin_orbit_eV": 0.5, "magnetic_order": "antiferromagnetic"}, "notes_on_the_results": {"notes": ["HSE06 with spin–orbit coupling isn't set up here for magnets. The change that the coupling makes in r²SCAN would leave a gap of 2.95 eV, but what it does to this partly filled shell there needn't hold in HSE06."]}, "run_times": {"this_property": ["Our DFT code, HSE06 single point with band energies, 2 runs (12 atoms, 45 k-points, bands at 5 k-points, spin-polarised): 2.6 to 3.5 min each on 16 vCPUs (Intel Xeon).", "Our DFT code, PBEsol+U single point, 2 runs (12 atoms, 3×3×3 k-mesh, spin-polarised): 9 to 14 s each on 4 vCPUs.", "Our DFT code, PBEsol+U search for the lowest filling of the orbitals (12 atoms, 3×3×3 k-mesh, spin-polarised, light settings): 31 s on 4 vCPUs (Intel Xeon).", "Together these used 1.7 vCPU-hours."]}}